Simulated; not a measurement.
{"formula": "Gd2Sc2BI5", "space_group": "C2/m", "property": "orbital make-up of the electronic states", "method": {"name": "r²SCAN+rVV10, with Löwdin's projections of the states", "program": "our DFT code", "known_error": "In our tests on 61 crystals, our DFT code and VASP agreed within 0.05 eV on a centre and 1 point on a share nine times in ten, but another choice of orbitals often changes a share by 10 to 60% of itself, and typically moves a centre by 0.1 eV, or by 0.3 for an early metal's d and 0.7 for a metal's p."}, "notes": ["Our DFT code projects the states on free atoms' orbitals, made orthogonal by Löwdin's method, and our own script averages over energy, so counts and shares are approximate.", "A shell's centre is the mean energy of the middle 80% of its filled states, over all its element's atoms, and its marks are the means around their 10% and 90% points. Its count includes its share of the bonds, so a formally empty shell has one too.", "r²SCAN puts Gd's filled 4f states about 3 eV too high, and its empty ones too low.", "Energies are from the valence-band top, and states are counted down to −12 eV, or −17 for Gd 5d, Sc 3d, B 2p and I 5p. A shell may have gaps between its marks, so its centre is a mean and needn't be a level. Weight in a distant band can pull a mark far out, and the centre too.", "The shares of the highest filled and the lowest empty state are means over any states that are degenerate with them. Those within 0.3 eV can differ, since a flatter band nearby can outweigh that state.", "The rest of the states lies in shells that aren't named, such as most elements' outer s, or in no orbital, as between the atoms. Most metals' empty p shells aren't projected on, so their neighbours' counts and shares take in part of that weight.", "The d shells of Gd and Sc are wide enough to take in part of the neighbours' states, so their weight in the filled states can be too high.", "These states are calculated without spin–orbit coupling, which would split Gd 4f and I 5p.", "The remaining notes are on the crystal's structure and ground state.", "r²SCAN+rVV10 can choose the wrong magnetic order, or give one to a crystal that really has none."], "caution": "The crystal's structure or ground state is in some doubt; see the notes after the results.", "values": {"filled_shells": {"Gd 5d": {"electrons_per_atom": 2.1, "centre_eV": -2.81, "lower_mark_eV": null, "upper_mark_eV": -0.3}, "Gd 4f": {"electrons_per_atom": 7.0, "centre_eV": -5.48, "lower_mark_eV": -5.6, "upper_mark_eV": -5.4}, "Sc 3d": {"electrons_per_atom": 1.8, "centre_eV": -2.39, "lower_mark_eV": -6.6, "upper_mark_eV": -0.2}, "B 2p": {"electrons_per_atom": 2.7, "centre_eV": -1.43, "lower_mark_eV": -2.4, "upper_mark_eV": -0.9}, "I 5p": {"electrons_per_atom": 5.3, "centre_eV": -4.39, "lower_mark_eV": -5.6, "upper_mark_eV": -3.3}}, "shares_within_0.3_eV_of_the_valence_band_top_percent": {"Sc 3d": 46, "Gd 5d": 40, "I 5p": 5, "B 2p": 3, "Gd 4f": 1, "the rest": 4}, "shares_within_0.3_eV_of_the_conduction_band_bottom_percent": {"Sc 3d": 58, "Gd 5d": 30, "I 5p": 4, "Gd 4f": 2, "B 2p": 1, "the rest": 5}, "shares_of_the_highest_filled_state_percent": {"Gd 5d": 51, "Sc 3d": 34, "I 5p": 6, "B 2p": 6, "Gd 4f": 2, "the rest": 2}, "shares_of_the_lowest_empty_state_percent": {"Sc 3d": 51, "Gd 5d": 41, "I 5p": 2, "the rest": 5}}, "structure": {"cell": {"a": 18.728, "b": 3.982, "c": 8.542, "beta": 103.11}, "sites": [["Gd", "4i", 0.5005, 0, 0.2006], ["Sc", "4i", 0.1282, 0, 0.064], ["B", "2a", 0, 0, 0], ["I", "2c", 0, 0, 0.5], ["I", "4i", 0.3298, 0, 0.1596], ["I", "4i", 0.3297, 0, 0.6739]], "relaxed_in": "r²SCAN+rVV10", "starting_structure": "a calculated one from the Open Quantum Materials Database"}, "ground_state": {"method": "r²SCAN+rVV10", "program": "our DFT code", "energy_above_hull_meV_per_atom": 37, "magnetic_order": "antiferromagnetic"}, "notes_on_the_results": {"notes": ["Part of Gd 5d lies far down, among the s bands, which pull its lower mark down to −8.1 eV, so that isn't given as a value.", "The remaining notes are on the crystal's structure and ground state.", "In its magnetic order, a distortion shifts atoms by up to 0.03 Å, which is averaged out in the structure that is given.", "The ground state's band edges weren't searched for again with spin–orbit coupling, so its gap with that may be too wide.", "In r²SCAN+rVV10, a gap as narrow as this crystal's is often half the real one, or less."]}, "run_times": {"this_property": ["Our DFT code, r²SCAN+rVV10 single point with density of states (40 atoms, 48 k-points, 168-point k-mesh for the density of states, spin-polarised): 49 min on 16 vCPUs (Intel Xeon)."]}}